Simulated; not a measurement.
{"property": "core-level binding energies and their shifts (XPS)", "surface": "bare W(110)", "species": "Si2Cl6 (hexachlorodisilane), after a reaction on the surface. It is split into ClSi (bonded to the surface's W), Cl2Si (bonded to the surface's W) and 3 × Cl (bonded to the surface's W). Within the adsorbate 1 Si–Si and 3 Si–Cl bonds opened.", "structure_from": "r²SCAN+rVV10 in our DFT code relaxed it, after a search with a learned potential. That search was for the whole adsorbate and met this product on the way, so other products may lie lower, and the barrier to it wasn't calculated. In that functional it lies at -8.04 eV from the clean slab and the free adsorbate.", "series": ["Core levels of the products of the adsorption of Si2Cl6 on the close-packed faces of bare metals, changing the metal", "Core levels of the products of the adsorption of Si2Cl6 on the metals, nitrides and oxides that meet in selective deposition, changing the surface"], "slab": "The slab was cut from the bulk crystal, with 4 atomic layers. The lowest 2 are held at the bulk's places. Here its cell has 64 W, 2 Si and 6 Cl in all, on 1.13 nm², which makes 0.88 of the added species per nm².", "definition": "A binding energy is the energy that takes one electron out of that atom's core shell, with the other electrons relaxed and the nuclei held, as in the main line of an X-ray photoelectron spectrum (XPS). It counts from the Fermi level. For a shift from a gas, the clean face's work function is added. A shift is this line less the other, so that a positive one is a higher binding energy. Its initial-state part is the change in the depth of the shell's Kohn–Sham level without a hole, and its final-state part is the rest, which is negative where the hole is better screened. Satellites, multiplets and vibrations are left out.", "method": "Plane-wave PAW DFT in VASP 6.6.1, in r²SCAN, RPBE and PBEsol, all on that one structure, with a cutoff of 450 eV, real-space projectors, Gaussian smearing of 0.15 eV, a Γ-centred 3×3 mesh, and the Coulomb kernel cut off across the vacuum. The PAW files are W_sv_GW, Si_GW and Cl_GW. Each energy is the difference of two self-consistent total energies, with and without the hole (ΔSCF). The hole is spherical and has no spin, and the rest of the core is frozen. The runs have no spin. The electron goes to the Fermi level. Our own classical correction, for a charge and its mirror image with the calculated dipole, takes out the repulsion of the hole's periodic images. Charges are Bader's, from critic2, and count the hole's own. They're only a rough guide to a shift, since a hole makes its atom's basin swell, and the border between two atoms of one element moves easily. So a species' gain of Bader electrons overstates what the hole draws from the slab, most of all where its atom is bonded to the surface. A bond here is a distance within about 0.4 Å of the sum of two covalent radii.", "scale": "The calculation gives only differences, so each functional is made to match one measured line of each element, which no shift depends on: Si 2p3/2 at 107.1 eV in SiH4 gas (our estimate from the 107.3 eV that Ozaki et al., 2016 give for Si 2p, which we take for the doublet's centre); Cl 2p3/2 at 207.39 eV in HCl gas (as given by Beach, 1985); W 4f7/2 at 31.4 eV from the Fermi level in tungsten (as given by the X-Ray Data Booklet).", "known_errors": "Our lab check was on faces of metals, clean and with atoms or small molecules. r²SCAN missed 19 measured shifts of the substrate's own top atoms by 0.07 eV on average, or 20% of their mean size (RPBE by 0.06 eV and PBEsol by 0.06 eV), and by 0.1 at most, and had the right sign in 15 of the 15 of 0.2 eV or more. It missed 34 binding energies by 0.20 eV on average, or 0.05% (RPBE by 0.26 eV and PBEsol by 0.27 eV), and by 0.7 at most. In a change of those from one species or surface to another it missed by 0.29 eV, or 23% of the changes' mean size. That met our own marks. It had no case like this one, with such a species on this sort of substrate, so these values' errors may be larger. On the molecules by which we chose the PAW files, r²SCAN's shifts differed on average from those of all-electron PySCF, whose whole core relaxes, by 0.18 eV for Si (7%; 6 molecules; 0.11 eV in the final-state part alone), 0.09 eV for Cl (3%; 7 molecules; 0.03 eV in the final-state part alone) and 0.07 eV for W (1%; 4 molecules; 0.03 eV in the final-state part alone). In tests on Al, Cu or Ru, a line moved by 0.02 eV on average and 0.07 at most with the holes twice as far apart, at the same coverage (6 holes, in PBEsol); by 0.01 eV on average and 0.02 at most with a finer k-mesh (6 holes, in PBEsol); by 0.04 eV on average and 0.14 at most with a cutoff of 600 eV and exact projectors (6 holes, in r²SCAN). At the top of a tall species the holes' distance moved one by 0.11 eV. No thicker slab of a metal was tested. No shift of a surface species from a free molecule was checked against measurements, and such a one also has the error of the face's vacuum level. The lines are for this coverage, and include the field of the species in the other cells. In three PBEsol tests outside metals, a quarter of the coverage moved a line by 0.14 to 0.37 eV, or 14 to 27% of the species' change to the vacuum level. A line also depends on its structure: bonds 0.02 Å shorter moved one molecule's Hf 4f by 0.22 eV.", "substrate": {"about": "Its own lines are of a hole in a supercell of 64 atoms of the bulk crystal, at the slab's calculated lattice. The scales' crystals have lattices of their own, so even a pure metal's line can differ a little from the one that sets its scale.", "binding_energy_eV": {"W 4f7/2": {"r²SCAN": 31.39, "RPBE": 31.39, "PBEsol": 31.39}}, "clean_face's_work_function_eV": {"r²SCAN": 4.92, "RPBE": 4.68, "PBEsol": 4.92}, "work_function_with_the_species_in_r²SCAN_eV": 4.96}, "lines": [{"line": "Si 2p3/2", "atom": "Si1", "which_is": "Si in ClSi, bonded to Cl, and to 4 W of the surface", "atoms_like_it_with_itself": 1, "bond_lengths_ang": {"Cl": [2.05], "surface W": [2.43, 2.45, 2.72, 2.82]}, "height_over_the_clean_face's_outermost_heavy_atom_ang": 1.8, "binding_energy_eV": {"r²SCAN": 99.51, "RPBE": 99.57, "PBEsol": 99.69}, "shifts": [{"from": "free Si2Cl6's Si bonded to 3 Cl and Si", "eV": {"r²SCAN": -4.76, "RPBE": -4.7, "PBEsol": -4.45}, "initial-state_part_in_r²SCAN_eV": -1.74, "final-state_part_in_r²SCAN_eV": -3.02}], "in_r²SCAN": {"bader_charge_without_and_with_the_hole_e": [0.5, -0.15], "species'_gain_of_bader_electrons_with_the_hole": 1.41, "correction_for_the_hole's_images_already_included_eV": 0.0}}, {"line": "Cl 2p3/2", "atom": "Cl2", "which_is": "Cl, bonded to 3 W of the surface", "atoms_like_it_with_itself": 3, "bond_lengths_ang": {"surface W": [2.48, 2.53, 2.58]}, "height_over_the_clean_face's_outermost_heavy_atom_ang": 1.9, "binding_energy_eV": {"r²SCAN": 199.6, "RPBE": 199.65, "PBEsol": 199.69}, "shifts": [{"from": "free Si2Cl6's Cl bonded to Si", "eV": {"r²SCAN": -1.94, "RPBE": -2.0, "PBEsol": -1.81}, "initial-state_part_in_r²SCAN_eV": 1.14, "final-state_part_in_r²SCAN_eV": -3.08}], "in_r²SCAN": {"bader_charge_without_and_with_the_hole_e": [-0.61, -0.11], "species'_gain_of_bader_electrons_with_the_hole": 0.59, "range_of_the_like_atoms'_initial-state_shifts_from_this_one_eV": [-0.13, 0.03], "correction_for_the_hole's_images_already_included_eV": 0.0}}, {"line": "Si 2p3/2", "atom": "Si3", "which_is": "Si in Cl2Si, bonded to 2 Cl, and to 4 W of the surface", "atoms_like_it_with_itself": 1, "bond_lengths_ang": {"Cl": [2.07, 2.3], "surface W": [2.44, 2.49, 2.83, 2.98]}, "height_over_the_clean_face's_outermost_heavy_atom_ang": 1.9, "binding_energy_eV": {"r²SCAN": 100.15, "RPBE": 100.17, "PBEsol": 100.25}, "shifts": [{"from": "free Si2Cl6's Si bonded to 3 Cl and Si", "eV": {"r²SCAN": -4.11, "RPBE": -4.1, "PBEsol": -3.88}, "initial-state_part_in_r²SCAN_eV": -1.18, "final-state_part_in_r²SCAN_eV": -2.93}], "in_r²SCAN": {"bader_charge_without_and_with_the_hole_e": [1.0, 0.23], "species'_gain_of_bader_electrons_with_the_hole": 1.36, "correction_for_the_hole's_images_already_included_eV": 0.0}}, {"line": "Cl 2p3/2", "atom": "Cl4", "which_is": "Cl in Cl2Si, bonded to Si, and to W of the surface", "atoms_like_it_with_itself": 1, "bond_lengths_ang": {"Si": [2.3], "surface W": [2.58]}, "height_over_the_clean_face's_outermost_heavy_atom_ang": 2.7, "binding_energy_eV": {"r²SCAN": 198.59, "RPBE": 198.62, "PBEsol": 198.67}, "shifts": [{"from": "free Si2Cl6's Cl bonded to Si", "eV": {"r²SCAN": -2.96, "RPBE": -3.03, "PBEsol": -2.84}, "initial-state_part_in_r²SCAN_eV": -0.16, "final-state_part_in_r²SCAN_eV": -2.8}], "in_r²SCAN": {"bader_charge_without_and_with_the_hole_e": [-0.69, -0.09], "species'_gain_of_bader_electrons_with_the_hole": 0.8, "correction_for_the_hole's_images_already_included_eV": -0.01}}, {"line": "Cl 2p3/2", "atom": "Cl5", "which_is": "Cl in Cl2Si, bonded to Si", "atoms_like_it_with_itself": 1, "bond_lengths_ang": {"Si": [2.07]}, "height_over_the_clean_face's_outermost_heavy_atom_ang": 3.8, "binding_energy_eV": {"r²SCAN": 198.88, "RPBE": 198.89, "PBEsol": 198.91}, "shifts": [{"from": "free Si2Cl6's Cl bonded to Si", "eV": {"r²SCAN": -2.66, "RPBE": -2.76, "PBEsol": -2.6}, "initial-state_part_in_r²SCAN_eV": -0.45, "final-state_part_in_r²SCAN_eV": -2.21}], "in_r²SCAN": {"bader_charge_without_and_with_the_hole_e": [-0.74, -0.06], "species'_gain_of_bader_electrons_with_the_hole": 0.89, "correction_for_the_hole's_images_already_included_eV": -0.06}}, {"line": "Cl 2p3/2", "atom": "Cl6", "which_is": "Cl in ClSi, bonded to Si", "atoms_like_it_with_itself": 1, "bond_lengths_ang": {"Si": [2.05]}, "height_over_the_clean_face's_outermost_heavy_atom_ang": 3.9, "binding_energy_eV": {"r²SCAN": 199.01, "RPBE": 199.03, "PBEsol": 199.04}, "shifts": [{"from": "free Si2Cl6's Cl bonded to Si", "eV": {"r²SCAN": -2.53, "RPBE": -2.62, "PBEsol": -2.46}, "initial-state_part_in_r²SCAN_eV": -0.29, "final-state_part_in_r²SCAN_eV": -2.24}], "in_r²SCAN": {"bader_charge_without_and_with_the_hole_e": [-0.75, -0.07], "species'_gain_of_bader_electrons_with_the_hole": 0.94, "correction_for_the_hole's_images_already_included_eV": -0.06}}, {"line": "W 4f7/2", "atom": "W7", "which_is": "surface W bonded to 10 W, and to Cl and Si of the species", "atoms_like_it_with_itself": 5, "bond_lengths_ang": {"W": "2.70 to 3.23", "species Cl": [2.58], "species Si": [2.83]}, "height_over_the_clean_face's_outermost_heavy_atom_ang": 0.1, "binding_energy_eV": {"r²SCAN": 31.32, "RPBE": 31.32, "PBEsol": 31.33}, "shifts": [{"from": "the substrate's own line", "eV": {"r²SCAN": -0.07, "RPBE": -0.07, "PBEsol": -0.06}, "initial-state_part_in_r²SCAN_eV": 0.08, "final-state_part_in_r²SCAN_eV": -0.15}], "in_r²SCAN": {"bader_charge_without_and_with_the_hole_e": [0.27, -0.33], "range_of_the_like_atoms'_initial-state_shifts_from_this_one_eV": [-0.19, 0.13], "correction_for_the_hole's_images_already_included_eV": 0.0}}, {"line": "W 4f7/2", "atom": "W8", "which_is": "surface W bonded to 10 W, and to 2 Si of the species", "atoms_like_it_with_itself": 1, "bond_lengths_ang": {"W": "2.69 to 3.24", "species Si": [2.43, 2.44]}, "height_over_the_clean_face's_outermost_heavy_atom_ang": 0.0, "binding_energy_eV": {"r²SCAN": 30.95, "RPBE": 30.98, "PBEsol": 30.98}, "shifts": [{"from": "the substrate's own line", "eV": {"r²SCAN": -0.44, "RPBE": -0.41, "PBEsol": -0.41}, "initial-state_part_in_r²SCAN_eV": -0.44, "final-state_part_in_r²SCAN_eV": 0.0}], "in_r²SCAN": {"bader_charge_without_and_with_the_hole_e": [-0.03, -0.75], "correction_for_the_hole's_images_already_included_eV": 0.0}}, {"line": "W 4f7/2", "atom": "W9", "which_is": "surface W bonded to 10 W, and to Cl of the species", "atoms_like_it_with_itself": 5, "bond_lengths_ang": {"W": "2.69 to 3.17", "species Cl": [2.56]}, "height_over_the_clean_face's_outermost_heavy_atom_ang": 0.0, "binding_energy_eV": {"r²SCAN": 31.21, "RPBE": 31.22, "PBEsol": 31.23}, "shifts": [{"from": "the substrate's own line", "eV": {"r²SCAN": -0.18, "RPBE": -0.17, "PBEsol": -0.16}, "initial-state_part_in_r²SCAN_eV": 0.01, "final-state_part_in_r²SCAN_eV": -0.19}], "in_r²SCAN": {"bader_charge_without_and_with_the_hole_e": [0.11, -0.45], "range_of_the_like_atoms'_initial-state_shifts_from_this_one_eV": [-0.09, 0.06], "correction_for_the_hole's_images_already_included_eV": 0.0}}, {"line": "W 4f7/2", "atom": "W10", "which_is": "surface W bonded to 10 W, and to Si of the species", "atoms_like_it_with_itself": 1, "bond_lengths_ang": {"W": "2.67 to 3.24", "species Si": [2.45]}, "height_over_the_clean_face's_outermost_heavy_atom_ang": 0.0, "binding_energy_eV": {"r²SCAN": 31.08, "RPBE": 31.09, "PBEsol": 31.09}, "shifts": [{"from": "the substrate's own line", "eV": {"r²SCAN": -0.32, "RPBE": -0.31, "PBEsol": -0.3}, "initial-state_part_in_r²SCAN_eV": -0.24, "final-state_part_in_r²SCAN_eV": -0.08}], "in_r²SCAN": {"bader_charge_without_and_with_the_hole_e": [0.0, -0.65], "correction_for_the_hole's_images_already_included_eV": 0.0}}], "agreement_of_the_functionals": {"shifts_whose_sign_they_agree_on": 9, "shifts_whose_sign_they_disagree_on": 0, "other_shifts_within_0.1_eV_of_zero_in_one_or_more": 1, "their_mean_span": "0.13 eV, or 7% of the shifts' mean size"}, "clean_face's_top_atoms'_binding_energies_in_r²SCAN_eV": ["W bonded to 10 W, 0.0 Å deep: 31.16", "W bonded to 14 W, 2.2 Å deep: 31.40"], "structure": {"about": "In Å, with z along the outward normal. The atoms with lines are numbered, and the rest of the species and the slab's nearest atoms follow.", "cell_ang": [[10.951, 0.0, 0.0], [-3.65, 10.325, 0.0], [0.0, 0.0, 21.0]], "atoms": ["Si1 0.00 0.00 0.00", "Cl2 -3.18 -5.64 0.08", "Si3 -1.76 -2.59 0.10", "Cl4 -0.03 -3.91 0.84", "Cl5 -2.60 -2.31 1.97", "Cl6 0.09 0.04 2.05", "W7 -0.05 -3.89 -1.74", "W8 -0.95 -1.31 -1.81", "W9 4.50 -1.26 -1.79", "W10 0.88 1.37 -1.84", "Cl 3.07 -2.20 0.12", "Cl -3.51 0.51 0.14", "W -4.67 1.34 -1.81", "W -1.83 -6.49 -1.81", "W -2.84 -3.85 -1.75", "W 1.73 -1.19 -1.74", "W -4.66 -6.42 -1.82", "W 2.67 -3.85 -1.79", "W -1.83 1.31 -1.68", "W -3.73 -1.31 -1.72", "W 1.76 2.62 -4.03", "W -1.90 -2.57 -4.00", "W 3.57 -2.55 -3.96", "W -0.06 0.05 -4.00", "W 0.86 -6.43 -1.83", "W 5.44 0.02 -3.98", "W 3.60 1.30 -1.85", "W -0.07 3.92 -1.83", "W 5.40 -3.83 -1.83", "W -1.00 -5.14 -3.97", "W 0.85 -2.56 -3.97", "W -0.97 2.62 -3.98", "W 2.68 0.03 -3.97", "W -2.79 0.02 -3.95", "W 6.32 -2.57 -3.97", "W 1.74 -5.14 -3.99"]}, "run_times": ["the ground state of a slab in VASP, in PBEsol and then RPBE and then r²SCAN (72 atoms): 3,697 s on 16 vCPUs (Intel Xeon).", "a core hole of a slab in VASP, in PBEsol and then RPBE and then r²SCAN, 10 runs (72 atoms): 4,516 to 10,901 s each on 16 vCPUs (AMD EPYC, Intel Xeon)."]}